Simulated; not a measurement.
{"formula": "V2FePd", "space_group": "P4/mmm", "property": "magnetic ground state among collinear orders", "method": {"name": "r²SCAN", "program": "dft", "known_error": "On metals of V to Ni other than oxides and halides in our tests, it told rightly whether a magnet has a net moment or is an antiferromagnet in 82 of 96, made strong magnets' net moments 14% too large on average, and gave moments to 13 of 22 that have no magnetic order. Its competing phases and elements may have used any of our builds. Put on one zero, their energies agreed within 0.13 meV per atom in nine of ten, but about one magnetic run in fifty ended in another state."}, "notes": ["The moments are spins alone, and a site's is that within a sphere whose radius is about 0.4 of its atom's shortest bond.", "r²SCAN puts the magnetic metals Cr, Fe and Co too low in energy beside many of their compounds, so one that has been made can seem unstable, most of all where that element is among its competing phases.", "Plain r²SCAN's moments in the antiferromagnetic metals that we tested were about right where the measured ones are large, but 1 to 2 μB too high where those are about 2 μB or less. Plain r²SCAN also gives moments, small or large, to many metals that have no magnetic order."], "caution": "Some of these results are doubtful; see the notes after them.", "structure": {"cell": {"a": 2.709, "c": 7.026}, "sites": [["V", "2g", 0, 0, 0.2221], ["Fe", "1c", 0.5, 0.5, 0], ["Pd", "1d", 0.5, 0.5, 0.5]], "relaxed_in": "r²SCAN", "starting_structure": "a calculated one from the Alexandria database"}, "values": {"magnetic_order": "antiferromagnetic", "kind_of_order_is_decided_in_this_method": false, "net_moment_μB_per_formula_unit": 0.0, "site_moments_μB": {"Fe": [1.44, -1.44]}, "list_of_orders": [{"order": "the ground state's order (spins opposed in all of the Fe–Fe pairs at 2.73 Å and all at 6.95 Å)", "energy_meV_per_magnetic_atom": -10.7}, {"order": "parallel spins (0.2 μB on V)", "energy_meV_per_magnetic_atom": 0}, {"order": "spins opposed in all of the Fe–V pairs at 2.47 Å, none of the Fe–Fe pairs at 2.73 Å, 1/5 of the V–V pairs at 3.87 Å and all of the Fe–Fe pairs at 6.95 Å (0.2 μB on V)", "energy_meV_per_magnetic_atom": 2.5}]}, "ground_state": {"method": "r²SCAN", "program": "dft", "energy_above_hull_meV_per_atom": 135}, "notes_on_the_results": {"notes": ["By their coarse meshes of k-points, the list's energies can be several meV off.", "The magnetic order is undecided, since the lowest states are too close to rank with confidence. One of them has a net moment of 0.4 μB per formula unit, and the values are for another. Spins are opposed in all of the Fe–Fe pairs at 2.71 Å and in none at 3.83 Å. The spins form alternating (111) layers, 1.8 Å apart.", "This is the lowest state found from 19 collinear starts. The list's distances and energies, per Fe, are from rougher runs with fewer k-points, on the structure relaxed from parallel spins. With the two compared states relaxed and with the full k-points, this state lies 17.8 meV per Fe below parallel spins. The list leaves out further states, from +2.9 up."]}}